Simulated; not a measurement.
{"material": "Al0.75Sc0.25N with Y on 8.33% of the cation sites, as a (0001) film at +3% biaxial strain", "wanted": "its permittivity, stiffness and piezoelectric constants", "series": ["Wurtzites with 4 Y on cation sites, in a cell of 48 formula units, as a film at +3% strain: the host changes", "Al0.75Sc0.25N with 4 X on cation sites, in a cell of 48 formula units, as a film at +3% strain: the element X changes", "Al0.75Sc0.25N with 4 Y on cation sites, in a cell of 48 formula units, as a film: the strain changes", "Al0.75Sc0.25N with n Y on cation sites, in a cell of 48 formula units, as a film at +3% strain: the number n changes"], "method": "Plane-wave PAW DFT in our DFT code, at 0 K, in a neutral periodic cell of 48 formula units, Al32Sc12Y4N48, with a smooth cutoff centred at 570 eV (510 in HSE06). Structures were searched with the learned potential PET-MAD, and relaxed on the forces of r²SCAN+rVV10. The cations are in one fixed quasi-random arrangement. The film is a bulk cell with no surfaces, whose plane is held at this strain from the same composition's stress-free wurtzite phase (positive is tensile). Its height is free. Values in r²SCAN, PBEsol and LDA are each relaxed again in that functional, on its own lattice. Gaps are between the last filled and the first empty level on four k-points that include Γ, after a search for lower electronic states, and HSE06's are on the r²SCAN+rVV10 structures. Optical permittivities and Born charges are by perturbation theory, on k-points that our DFT code refines. The ions' harmonic response, the stiffness and the Berry phases are by finite differences on the k-point (¼, ¼, ¼).", "definitions": "Permittivities are relative and at fixed strain, stiffnesses are at fixed field, and piezoelectric constants are the proper ones. All are those of one domain, with no part from moving walls, hopping defects or a change of phase. Axis 3 is c, from a cation to the anion that it bonds along c, and the tensors are averaged about it. d33f = e33/C33 and e31f = e31 − e33·C13/C33 are a clamped film's, kt² = e33²/(e33² + ε₀·ε33·C33), and the sound speed is the longitudinal one at open circuit. Stiffnesses are the slopes of the stress in the strained state, and C13 is that of σ3. The effective polar frequency is that at which one vibration with all the Born charges' strength would give the ions' part of the permittivity. The shifts are means along axis 3, for a field or a strain along it, and linearity is tested only there. Coordinations are Hoppe's effective ones.", "known_errors": ["Mean errors of r²SCAN+rVV10 against measurements at room temperature, with marks that were set beforehand: undoped wurtzites' stiffness, 5% on 15 values (mark 10%); undoped wurtzites' piezoelectric constants, 17% on 6 values (mark 20%); undoped wurtzites' static permittivity, 8% on 5 values (mark 15%); AlScN's stiffness, 5% on 14 values (mark 10%) and 8% on 6 changes with doping (mark 50%); AlScN's piezoelectric constants e, 10% on 11 values (mark 20%) and 22% on 2 changes with doping (mark 50%); AlScN's piezoelectric constants d, 13% on 7 values (mark 30%); d33 in wurtzite alloys other than AlScN, 57% on 4 values (mark 30%), which misses; their gain in d33, 37% on 6 changes with doping (mark 50%); AlN alloys' coupling, 36% on 7 values (mark 30%) and 65% on 2 changes with doping (mark 50%), which misses; AlN alloys' sound speed, 6% on 5 values (mark 7%) and 20% on 3 changes with doping (mark 50%); AlN alloys' static permittivity, 19% on 8 values (mark 20%); wurtzites' optical permittivity, 12% on 11 values (mark 10%) and 37% on 5 changes with doping (mark 50%), which misses.", "For AlN and its alloys alone, the sizes were off by these amounts: static permittivity −35 to +15% (9 values); constants e −13 to +24% (14 values); constants d −22 to +28% (9 values); coupling −4 to +94% (7 values); stiffness −16 to +14% (19 values); optical permittivity −6 to −3% (3 values).", "Most alloys' measured values are films' or resonators', and laboratories differ by up to about half, so that error may not all be the method's. Strained films, GaN's piezoelectric constants and hosts other than AlN, GaN and ZnO weren't checked against measurements.", "Against denser k-meshes, in three alloys, the semilocal permittivities, stiffnesses and e33 moved by 0.2% at most, and the shears' e by under 2%.", "In 8 polar cells VASP, along our DFT code's patterns of shifts, differed on average by 12.6% in the ions' part of ε33, 1.2% in e33 and 0.3% in C33.", "In 12 nitride alloys, the standard deviation between two or three quasi-random arrangements was 0 to 8% in e33, 1 to 12% in d33f and 0 to 5% in ε33."], "phases": {"wurtzite": {"static_permittivity_33": {"r²SCAN+rVV10": 15.81, "r²SCAN": 15.81, "PBEsol": 17.52, "LDA": 17.27}, "static_permittivity_11": {"r²SCAN+rVV10": 10.24, "r²SCAN": 10.31, "PBEsol": 10.77, "LDA": 10.55}, "optical_permittivity_33": {"r²SCAN+rVV10": 5.35, "r²SCAN": 5.32, "PBEsol": 5.92, "LDA": 5.85}, "optical_permittivity_11": {"r²SCAN+rVV10": 5.1, "r²SCAN": 5.08, "PBEsol": 5.56, "LDA": 5.51}, "e33_C_per_m2": {"r²SCAN+rVV10": 3.23, "r²SCAN": 3.13, "PBEsol": 3.58, "LDA": 3.73}, "e31_C_per_m2": {"r²SCAN+rVV10": -0.67, "r²SCAN": -0.63, "PBEsol": -0.75, "LDA": -0.81}, "e15_C_per_m2": {"r²SCAN+rVV10": -0.12, "r²SCAN": -0.1, "PBEsol": -0.12, "LDA": -0.14}, "d33f_pm_per_V": {"r²SCAN+rVV10": 19.21, "r²SCAN": 18.32, "PBEsol": 25.61, "LDA": 26.17}, "e31f_C_per_m2": {"r²SCAN+rVV10": -3.07, "r²SCAN": -2.85, "PBEsol": -3.97, "LDA": -4.33}, "thickness_coupling_kt2_percent": {"r²SCAN+rVV10": 30.7, "r²SCAN": 29.0, "PBEsol": 37.1, "LDA": 39.0}, "C33_GPa": {"r²SCAN+rVV10": 168, "r²SCAN": 171, "PBEsol": 140, "LDA": 143}, "C11_GPa": {"r²SCAN+rVV10": 267, "r²SCAN": 265, "PBEsol": 256, "LDA": 270}, "C12_GPa": {"r²SCAN+rVV10": 127, "r²SCAN": 121, "PBEsol": 128, "LDA": 138}, "C13_GPa": {"r²SCAN+rVV10": 125, "r²SCAN": 121, "PBEsol": 126, "LDA": 134}, "C44_GPa": {"r²SCAN+rVV10": 116, "r²SCAN": 115, "PBEsol": 111, "LDA": 116}, "sound_speed_along_c_km_per_s": {"r²SCAN+rVV10": 8.31, "r²SCAN": 8.31, "PBEsol": 7.94, "LDA": 8.03}, "gap_eV": {"r²SCAN+rVV10": 3.08, "r²SCAN": 3.14, "PBEsol": 2.55, "LDA": 2.48, "HSE06": 3.91}, "lattice_constants_A": {"r²SCAN+rVV10": [3.382, 4.843], "r²SCAN": [3.385, 4.865], "PBEsol": [3.388, 4.8], "LDA": [3.364, 4.744]}, "what_explains_them_in_r²SCAN+rVV10": {"c_over_a": 1.432, "mean_u": 0.4134, "least_and_most_buckling_of_a_column_A": [0.16, 0.54], "volume_per_cation_site_A3": 23.99, "density_g_per_cm3": 3.505, "by_element": {"Al": {"coordination": 3.9, "bond_A": 1.931, "bader_charge_e": 2.49, "born_charge_11_33_e": [2.64, 2.82], "shift_against_N_pm_per_MV_per_cm": 0.37, "shift_against_N_pm_per_percent_of_strain": 1.57}, "Y": {"coordination": 4.3, "bond_A": 2.242, "bader_charge_e": 1.98, "born_charge_11_33_e": [3.16, 3.46], "shift_against_N_pm_per_MV_per_cm": 0.48, "shift_against_N_pm_per_percent_of_strain": 1.68}, "Sc": {"coordination": 4.1, "bond_A": 2.119, "bader_charge_e": 1.9, "born_charge_11_33_e": [2.97, 3.41], "shift_against_N_pm_per_MV_per_cm": 0.63, "shift_against_N_pm_per_percent_of_strain": 2.19}, "N": {"coordination": 3.7, "bond_A": 1.976, "bader_charge_e": -2.3, "born_charge_11_33_e": [-2.77, -3.02]}}, "mean_stress_in_the_plane_GPa": 7.7, "effective_polar_frequency_11_33_per_cm": [559, 427], "ions'_part_of_the_permittivity_33": {"linear": 10.46, "between fields of ±1 MV/cm": 10.44}, "with_the_ions_clamped": {"e33_C_per_m2": -0.28, "C33_GPa": 333}, "ions'_part_of_e33_C_per_m2": {"linear": 3.5, "between strains of ±0.5%": 3.51}}}}, "changes": {"from": "Al0.75Sc0.25N with Y on 8.33% of the cation sites, as a (0001) film at 0% biaxial strain", "the wurtzite phase's static permittivity along c": {"r²SCAN+rVV10": 2.52, "r²SCAN": 2.49, "PBEsol": 3.28, "LDA": 3.27, "methods_agree_on_the_sign": "yes"}, "the wurtzite phase's e33, in C/m²": {"r²SCAN+rVV10": 0.85, "r²SCAN": 0.82, "PBEsol": 1.05, "LDA": 1.08, "methods_agree_on_the_sign": "yes"}, "the wurtzite phase's d33 with its plane clamped, in pm/V": {"r²SCAN+rVV10": 8.61, "r²SCAN": 8.07, "PBEsol": 13.0, "LDA": 13.42, "methods_agree_on_the_sign": "yes"}, "the wurtzite phase's thickness coupling kt², in %": {"r²SCAN+rVV10": 13.1, "r²SCAN": 12.3, "PBEsol": 16.9, "LDA": 17.6, "methods_agree_on_the_sign": "yes"}, "the wurtzite phase's C33, in GPa": {"r²SCAN+rVV10": -56, "r²SCAN": -54, "PBEsol": -61, "LDA": -65, "methods_agree_on_the_sign": "yes"}}, "r²SCAN+rVV10_structure_of_the_wurtzite_phase": {"cell_A": [[10.147, 0.0, 0.0], [0.0, 11.717, 0.0], [0.0, 0.0, 9.687]], "fractional_positions": {"Al": "0.9997 0.0022 0.0054; 0.1621 0.2468 0.0120; 0.9997 0.1579 0.2538; 0.1636 0.4030 0.2565; 0.9938 0.9980 0.5037; 0.1534 0.2437 0.4993; 0.9959 0.1523 0.7552; 0.0029 0.4897 0.0148; 0.1589 0.9230 0.2576; 0.9973 0.5049 0.5013; 0.1564 0.7563 0.5161; 0.9882 0.6716 0.7556; 0.1582 0.9215 0.7502; 0.3344 0.1720 0.2661; 0.5055 0.4067 0.2664; 0.5120 0.2440 0.5045; 0.3311 0.4937 0.0208; 0.5014 0.7597 0.0020; 0.5088 0.9255 0.2578; 0.5092 0.7588 0.5053; 0.5010 0.9164 0.7503; 0.8416 0.2397 0.0102; 0.6669 0.1600 0.2569; 0.6725 0.9975 0.5096; 0.8352 0.2328 0.4999; 0.6761 0.1572 0.7511; 0.8315 0.7624 0.0006; 0.8306 0.9264 0.2566; 0.6714 0.5074 0.5045; 0.8345 0.7554 0.5093; 0.6712 0.6853 0.7521; 0.8400 0.9172 0.7518", "Y": "0.1679 0.4142 0.7452; 0.0006 0.6738 0.2378; 0.8371 0.4055 0.7352; 0.6633 0.5072 0.9851", "Sc": "0.1643 0.7546 0.9753; 0.3257 0.0025 0.0044; 0.4978 0.2489 0.9921; 0.3324 0.9925 0.4825; 0.3289 0.1591 0.7308; 0.5001 0.4174 0.7261; 0.3359 0.6805 0.2370; 0.3314 0.5029 0.4722; 0.3421 0.6735 0.7358; 0.6718 0.9969 0.9880; 0.8319 0.4045 0.2488; 0.6640 0.6771 0.2474", "N": "0.9988 0.0004 0.2025; 0.1658 0.2412 0.2110; 0.9978 0.1577 0.4467; 0.1491 0.4071 0.4582; 0.9976 0.9960 0.6982; 0.1450 0.2304 0.6917; 0.0016 0.1636 0.9554; 0.1676 0.4145 0.9795; 0.0104 0.4849 0.2104; 0.1761 0.7754 0.1886; 0.9979 0.6714 0.4682; 0.1456 0.9110 0.4529; 0.9999 0.5218 0.6959; 0.1505 0.7580 0.7202; 0.9810 0.6564 0.9626; 0.1527 0.9293 0.9441; 0.3330 0.0068 0.2330; 0.5021 0.2461 0.2169; 0.3339 0.1794 0.4660; 0.5185 0.4089 0.4674; 0.3311 0.9819 0.7022; 0.5187 0.2368 0.7024; 0.3173 0.1726 0.9500; 0.4754 0.4171 0.9450; 0.3350 0.4843 0.2273; 0.5008 0.7734 0.1981; 0.3316 0.6914 0.4669; 0.5199 0.9152 0.4527; 0.3391 0.5089 0.6811; 0.5170 0.7624 0.6988; 0.3477 0.6579 0.9715; 0.4926 0.9127 0.9452; 0.6669 0.0038 0.2057; 0.8336 0.2282 0.2075; 0.6691 0.1586 0.4534; 0.8324 0.4128 0.4747; 0.6693 0.9950 0.7109; 0.8372 0.2172 0.6918; 0.6830 0.1715 0.9466; 0.8521 0.4002 0.9754; 0.6542 0.4965 0.2170; 0.8238 0.7752 0.1949; 0.6709 0.6711 0.4626; 0.8324 0.9183 0.4550; 0.6646 0.5242 0.7121; 0.8343 0.7582 0.7050; 0.6672 0.6970 0.9525; 0.8517 0.9164 0.9460"}}, "run_times": ["one phase's search with PET-MAD, and its r²SCAN+rVV10 relaxations in our DFT code, 2 runs (96 atoms): 111 to 178 s each on 8 vCPUs (AMD EPYC).", "one phase's r²SCAN+rVV10 relaxations in our DFT code as a clamped film, with starts and steps from PET-MAD (96 atoms): 254 s on 8 vCPUs (Intel Xeon).", "r²SCAN+rVV10 relaxations and responses to fields and strains, for 1 phase, in our DFT code (96 atoms): 1,618 s on 16 vCPUs (AMD EPYC).", "the phases relaxed again in r²SCAN, in our DFT code, with steps from PET-MAD (96 atoms): 138 s on 8 vCPUs (Intel Xeon).", "r²SCAN relaxations and responses to fields and strains, for 1 phase, in our DFT code (96 atoms): 741 s on 16 vCPUs (Intel Xeon 6975P-C).", "the phases relaxed again in PBEsol, in our DFT code, with steps from PET-MAD (96 atoms): 76 s on 8 vCPUs (AMD EPYC).", "PBEsol relaxations and responses to fields and strains, for 1 phase, in our DFT code (96 atoms): 404 s on 16 vCPUs (AMD EPYC).", "the phases relaxed again in LDA, in our DFT code, with steps from PET-MAD (96 atoms): 67 s on 8 vCPUs (AMD EPYC).", "LDA relaxations and responses to fields and strains, for 1 phase, in our DFT code (96 atoms): 649 s on 16 vCPUs (Intel Xeon).", "HSE06 single points in our DFT code, with a search for lower electronic states (96 atoms): 261 s on 16 vCPUs (Intel Xeon Platinum 8488C)."]}